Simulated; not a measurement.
{"formula": "TlIn2GaCl4", "space_group": "P2/m", "property": "relaxed structure and formation energy", "method": {"name": "r²SCAN+rVV10", "program": "our DFT code"}, "notes": ["A learned potential took the relaxation's first steps, and DFT finished it. No distortion of lower symmetry was looked for, except any that an order of spins or orbitals brings, so the crystal may be unstable against one.", "The values with spin–orbit coupling rest on a further run, with no atom moved. All the others leave it out. In our tests on six compounds, our DFT code and VASP differed by 0.01 eV per atom on average in the coupling's effect on the formation energy.", "The hull is built from a list of measured and predicted phases of these elements, in the same method. Most of those were relaxed by a learned potential and then loosely by DFT, which in a few left the potential's cell as it was.", "Without spin–orbit coupling, which lowers free atoms of Tl, Pb, Bi and Po, the cohesive energy is too high.", "A label such as In1 counts that element's sites, in the structure's order.", "The formation energy is relative to hcp Tl, fcc In, α-Ga and Cl₂ molecules.", "Our list of phases has no other structure of this formula, so none was compared.", "Without spin–orbit coupling, the gap in r²SCAN+rVV10 of a halide of Tl or Pb is typically about 10% too narrow."], "values": {"formation_energy_eV_per_atom": -0.921, "energy_above_hull_meV_per_atom": 150, "cohesive_energy_eV_per_atom": 2.91, "band_gap_eV": 1.51, "gap_is_direct": true, "least_direct_gap_eV": 1.51, "density_g_per_cm3": 4.39, "volume_Å3_per_atom": 30.54, "magnetic_order": "none", "formation_energy_with_spin_orbit_eV_per_atom": -0.895, "band_gap_with_spin_orbit_eV": 1.44, "least_direct_gap_with_spin_orbit_eV": 1.44, "dimensions_of_bonding": 3, "is_polar": false, "nearest_neighbours_Å": {"Ga–Cl": 3.05, "In–Cl": 3.12, "Tl–Cl": 3.14}, "neighbours": {"Tl": "6 Cl at 3.14 Å [TlCl₆ octahedron]", "In1": "6 Cl (4 at 3.20 and 2 at 3.21 Å) [InCl₆ octahedron, angles 87 to 93°]", "In2": "6 Cl at 3.12 Å [InCl₆ octahedron, angles 87 to 93°]", "Ga": "6 Cl at 3.05 Å [GaCl₆ octahedron]", "Cl1": "2 Ga at 3.05 Å, 3 In (1 at 3.12 and 2 at 3.20 Å) and 1 Tl at 3.14 Å", "Cl2": "1 Ga at 3.05 Å, 3 In (2 at 3.12 and 1 at 3.21 Å) and 2 Tl at 3.14 Å"}, "lowest_mixture_of_other_formulas": [{"formula": "In7Cl9", "space_group": "Pa-3", "share_of_atoms": 0.444, "formation_energy_eV_per_atom": -1.137, "structure_is_from": "the Materials Project"}, {"formula": "Tl3InCl6", "space_group": "P4_2/m", "share_of_atoms": 0.417, "formation_energy_eV_per_atom": -1.358, "structure_is_by_analogy": true}, {"formula": "Ga", "share_of_atoms": 0.125}, {"formula": "In", "share_of_atoms": 0.014}], "energy_above_that_mixture_meV_per_atom": 150}, "structure": {"cell": {"a": 7.613, "b": 4.399, "c": 7.725, "beta": 109.21}, "sites": [["Tl", "1a", 0, 0, 0], ["In", "1f", 0, 0.5, 0.5], ["In", "1g", 0.5, 0, 0.5], ["Ga", "1e", 0.5, 0.5, 0], ["Cl", "2m", 0.2624, 0, 0.7607], ["Cl", "2n", 0.2582, 0.5, 0.2456]], "relaxed_in": "r²SCAN+rVV10", "before_relaxation": {"source": "a calculated one from the Alexandria database", "space_group": "P2/m", "cell": {"a": 7.799, "b": 4.51, "c": 7.825, "beta": 109.47}, "sites": [["Tl", "1a", 0, 0, 0], ["In", "1f", 0, 0.5, 0.5], ["In", "1g", 0.5, 0, 0.5], ["Ga", "1e", 0.5, 0.5, 0], ["Cl", "2m", 0.2619, 0, 0.7601], ["Cl", "2n", 0.258, 0.5, 0.2463]]}}, "notes_on_the_results": {"notes": ["Through its 6 Cl, Tl shares edges with 2 Tl, 6 In and 4 Ga, and corners with 6 In. Through its 6 Cl, In1 shares edges with 4 Tl, 6 In and 2 Ga, and corners with 6 Ga. Through its 6 Cl, In2 shares edges with 2 Tl, 6 In and 4 Ga, and corners with 6 Tl. Through its 6 Cl, Ga shares edges with 4 Tl, 6 In and 2 Ga, and corners with 6 In.", "No moments survive from a start with parallel spins.", "The band gap is direct, at the zone-boundary point k = (0.5, 0.5, −0.5). Here k is in the reciprocal axes of the conventional cell."], "on_the_method": {"known_error": "On compounds with a large volume per atom in our tests, it missed measured formation enthalpies by 0.06 eV per atom and volumes by 1.7% on average. Its competing phases and elements may have used any of our builds. Put on one zero, their energies agreed within 0.13 meV per atom in nine of ten, but about one magnetic run in fifty ended in another state."}}, "run_times": {"relaxation_and_ground_state": ["The learned potential PET-MAD, first guess at the structure, which DFT may not use (8 atoms): 8 s on 4 vCPUs (Intel Xeon).", "Our DFT code, r²SCAN+rVV10 single point, 2 runs (8 atoms): 7 s (32 k-points) and 10 s (36 k-points, spin-polarised) on 4 vCPUs (Intel Xeon).", "Our DFT code, r²SCAN+rVV10 relaxation (8 atoms, 36 k-points, 6 steps): 12 s on 4 vCPUs (Intel Xeon).", "Our DFT code, r²SCAN+rVV10 relaxation (8 atoms, 144 k-points, 5 steps): 16 s on 16 vCPUs (Intel Xeon).", "Our DFT code, r²SCAN+rVV10 single point with band energies (8 atoms, 36 k-points, bands at 108 k-points): 6 s on 16 vCPUs (Intel Xeon).", "Our DFT code, r²SCAN+rVV10 single point with band energies (8 atoms, 36 k-points, bands at 22 k-points): 10 s on 4 vCPUs (Intel Xeon).", "Our DFT code, r²SCAN+rVV10+SOC single point with band energies (8 atoms, 32 k-points, bands at 10 k-points): 11 s on 16 vCPUs (Intel Xeon).", "Together these used 12 vCPU-minutes."]}}